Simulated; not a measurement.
{"formula": "Ge", "space_group": "Fd-3m", "property": "point defect", "of": {"defect": "Si on Ge's site"}, "method": {"name": "DD-RSH-CAM supercell at one k-point, with the atoms relaxed from where r²SCAN left them after a search in PBEsol, and corrected for its size, with r²SCAN's changes of energy in a larger supercell of 128 atoms", "program": "VASP 6.6.1, with our DFT code for the band gap and the permittivities, and pydefect 0.10.1 for the correction", "known_error": "This sort of defect wasn't checked systematically, but donors' levels deeper than 0.1 eV were 0.4 eV from measured ones on average, and anion vacancies' 0.2 eV; those tests had no larger supercell and no relaxation in the hybrid. This method failed a later check on impurities in Ge, which was that check's only host with a gap under 1 eV. It missed 3 of 7 measured levels, and we allowed at most a fifth. With each missed one put at a band edge, it was off by 30% of the gap on average, and a guess of mid-gap by 38%. That leaves out 23 more, which it hadn't settled or hadn't been run for."}, "notes": ["VASP then relaxed the perfect cell and one of the defect's structures in DD-RSH-CAM, on the same lattice. The perfect cell's atoms hardly moved. The valence-band top is the perfect cell's highest level, moved by r²SCAN's step from its k-point to the true top, and the gap of 0.7 eV is DD-RSH-CAM's by our DFT code. DD-RSH-CAM's share of exact exchange falls from 100% at short range to 6% at long range, which is the inverse of the crystal's electronic permittivity, and is half way between at 0.4 Å.", "Only the nearest neighbours are listed, so longer bonds may be left out."], "caution": "Some of these results are doubtful; see the notes after them.", "structure": {"origin_choice": 2, "cell": {"a": 5.673}, "sites": [["Ge", "8a", 0.125, 0.125, 0.125]], "relaxed_in": "r²SCAN", "starting_structure": "a measured one from the Crystallography Open Database"}, "values": {"host_band_gap_eV": 0.69, "stable_charges": [0], "transition_levels": []}, "ground_state": {"method": "r²SCAN", "program": "our DFT code", "energy_above_hull_meV_per_atom": 0, "magnetic_order": "none"}, "notes_on_the_results": {"notes": ["Charges from +2 to −2 were calculated, in a supercell of 54 atoms whose images lie 12.0 Å apart. There, at one mean-value k-point, away from Γ, VASP relaxed 13 defect structures with PBEsol, and then, with r²SCAN, the best at each charge that the defect held. A relaxation stops, often at its first step in the second functional, once it is predicted to gain under 4 meV more in the first or 8 meV in the second, and that gain is counted. One that runs out of steps may have up to 50 meV left. The size correction (after Kumagai and Oba) uses a static permittivity of 17.5. Across a direct gap of only 0.37 eV that permittivity may be too large, and so the correction too small.", "With r²SCAN, VASP also relaxed the states that are stable or nearly so in a larger supercell, of 128 atoms whose images lie 16.0 Å apart, and corrected them likewise. That changed their energies by 0.00 eV at 0. DD-RSH-CAM wasn't run in that cell, and its energies at those charges are given the same changes.", "The defect is neutral at every Fermi level, with no level found in the gap. No positive state was found to be stable in the gap. No negative state was found to be stable in the gap.", "Counting from the valence-band top, the study from r²SCAN's energies, in HSE06's gap of 0.8 eV, has no level in the gap.", "At a charge of 0, it has 4 Ge at 2.42 Å, where Ge had 4 Ge at 2.46 Å.", "The defect's own relaxation in DD-RSH-CAM gained 0.00 eV at 0.", "The remaining notes are on the crystal's structure and ground state.", "In r²SCAN, a gap as narrow as this crystal's is often half the real one, or less."]}, "run_times": {"this_property": ["Our DFT code, r²SCAN DFPT permittivity and Born charges with their ground state (2 atoms, 9×9×9 k-mesh, 9×9×9 k-mesh for the density and further k-points of its own for the field's response): 17 s on 4 vCPUs (Intel Xeon).", "Our DFT code, RPA@r²SCAN dielectric matrix at one q-point with its ground state (2 atoms, 2×2×2 k-mesh, 410 empty bands, 150 eV screening cutoff): 4 s on 4 vCPUs (Intel Xeon).", "Our DFT code, DD-RSH-CAM single point (2 atoms, 7×7×7 k-mesh): 5 s on 16 vCPUs (AMD EPYC).", "Our DFT code, DD-RSH-CAM's screened stand-in single point with band energies (2 atoms, 7×7×7 k-mesh, bands at 3 k-points): 13 s on 16 vCPUs (AMD EPYC).", "Our DFT code, r²SCAN single point (2 atoms, 6×6×6 k-mesh): 4 s on 4 vCPUs (Intel Xeon).", "Our DFT code, HSE06 single point with band energies (2 atoms, 7×7×7 k-mesh, bands at 3 k-points): 10 s on 16 vCPUs (AMD EPYC).", "Our DFT code, r²SCAN single point with band energies (2 atoms, 7×7×7 k-mesh, bands at 4 k-points): 5 s on 4 vCPUs (Intel Xeon).", "Our DFT code, r²SCAN DFPT Γ-point phonons, permittivity and Born charges with their ground state (2 atoms, 9×9×9 k-mesh, 9×9×9 k-mesh for the density and further k-points of its own for the field's response): 20 s on 4 vCPUs (Intel Xeon).", "pydefect, finite-size charge corrections, 12 runs: 2 s each on 4 vCPUs (AMD EPYC), summing to 24 s.", "Its runs, timed or not, include those on the perfect crystal, and the semilocal search for the defect's structures."]}}